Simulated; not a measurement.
{"formula": "La2CdIrO6", "space_group": "P2_1/c", "property": "Bader charges", "method": {"name": "r²SCAN, with Bader's analysis of the density", "program": "our DFT code", "known_error": "In our tests on over 100 crystals, our DFT code's and VASP's mean charges of an element differed by 0.01 e in the median, and by about 0.3 e at most, in perchlorates, where our DFT code's match a calculation with all the electrons."}, "notes": ["A Bader charge is not an oxidation state: in a salt it's usually smaller, and in an alloy it also counts how the atoms share the space.", "Our own script averages the atoms' charges, and gives any maximum of the density on a bond between two like atoms of a non-metal or metalloid to those atoms.", "The values leave out spin–orbit coupling.", "The remaining notes are on the crystal's structure and ground state.", "The ground state's band edges weren't searched for again with spin–orbit coupling, so its gap with that may be too wide. The ground state's two gaps alone don't show whether spin–orbit coupling has inverted the bands.", "With spin–orbit coupling a gap in r²SCAN is usually too narrow, unless the bands are inverted, so it needn't be nearer the real one than the gap without.", "The magnetic orders were compared without spin–orbit coupling, which is strong on Ir, and can change which is lowest.", "r²SCAN can choose the wrong magnetic order, or give one to a crystal that really has none."], "caution": "The crystal's structure or ground state is in some doubt; see the notes after the results.", "values": {"mean_charges_e": {"La": 2.16, "Cd": 1.29, "Ir": 1.71, "O": -1.22}, "mean_basin_volumes_Å3": {"La": 17.9, "Cd": 13.4, "Ir": 12.2, "O": 12.5}}, "structure": {"cell": {"a": 5.641, "b": 5.991, "c": 9.85, "beta": 125}, "sites": [["La", "4e", 0.27, 0.0659, 0.7483], ["Cd", "2a", 0, 0, 0], ["Ir", "2d", 0.5, 0, 0.5], ["O", "4e", 0.1541, 0.0398, 0.2663], ["O", "4e", 0.2561, 0.6852, 0.0553], ["O", "4e", 0.391, 0.2161, 0.0604]], "relaxed_in": "r²SCAN", "starting_structure": "a calculated one from the Alexandria database"}, "ground_state": {"method": "r²SCAN", "program": "our DFT code", "energy_above_hull_meV_per_atom": 26, "magnetic_order": "antiferromagnetic", "kind_of_order_is_decided_in_this_method": false}, "notes_on_the_results": {"notes": ["The remaining notes are on the crystal's structure and ground state.", "The magnetic order is undecided, since the lowest states are too close to rank with confidence.", "The gap depends on the order: in r²SCAN and on the same k-points, another state, with a net moment of 1.0 μB per formula unit, has a gap that is 0.13 eV narrower.", "Without a U, the gap in r²SCAN of a compound with moments on an open d shell can be several times too narrow."]}, "run_times": {"this_property": ["Our DFT code, r²SCAN single point with Bader charges (40 atoms, 80 k-points, spin-polarised): 2.5 min on 16 vCPUs (Intel Xeon)."]}}